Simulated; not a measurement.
{"formula": "C40H32N2O2", "space_group": "C2", "property": "relaxed structure and formation energy", "method": {"name": "r²SCAN+rVV10", "program": "dft", "known_error": "On molecular and organic crystals with hydrogen in our tests, none with a Hubbard U, it put 14 formation energies 0.1 eV per atom below their measured enthalpies, and made volumes 5% too small, on average. Its competing phases and elements may have used any of our builds. Put on one zero, their energies agreed within 0.13 meV per atom in nine of ten, but about one magnetic run in fifty ended in another state."}, "notes": ["The hull is built from a list of measured and predicted phases of these elements, in the same method. Most of those were relaxed by a learned potential and then loosely by DFT, which in a few left the potential's cell as it was.", "The formation energy leaves out zero-point energy, which matters with so much hydrogen.", "The cohesive energy is relative to free atoms, and not to free molecules.", "An organic compound can lie far above the hull and still keep, since its bonds change only over high barriers.", "The groups are judged by their atoms' distances, and leave out bonds to metals.", "A label such as C1 counts that element's sites, in the structure's order.", "The formation energy is relative to graphite, H₂ molecules, O₂ molecules and N₂ molecules.", "Our list of phases has no other structure of this formula, so none was compared.", "In a crystal of molecules, the gap in r²SCAN+rVV10 was typically 35 to 45% narrower than by G₀W₀ in our tests."], "values": {"formation_energy_eV_per_atom": -0.063, "energy_above_hull_meV_per_atom": 154, "cohesive_energy_eV_per_atom": 5.31, "band_gap_eV": 2.14, "gap_is_direct": false, "least_direct_gap_eV": 2.17, "density_g_per_cm3": 1.34, "volume_Å3_per_atom": 9.35, "magnetic_order": "none", "covalent_groups_of_non_metals_per_formula_unit": {"C10H9N": 2, "C20H14O2": 1}, "dimensions_of_bonding": 0, "is_polar": true, "nearest_neighbours_Å": {"H–O": 1.01, "C–H": 1.08, "C–N": 1.32, "C–O": 1.35, "C–C": 1.37}, "neighbours": {"C1, C5, C6, C11, C12, C13, C15, C16, C17, C18, C19 and C20": "1 H at 1.08 to 1.09 Å and 2 C at 1.37 to 1.42 Å (C–C–C 119 to 121°)", "C2": "1 O at 1.35 Å and 2 C at 1.39 and 1.42 Å", "C3 and C8": "1 N at 1.32 to 1.36 Å and 2 C at 1.41 to 1.49 Å", "C4, C9, C10 and C14": "3 C at 1.39 to 1.48 Å", "C7": "3 H at 1.09 Å and 1 C at 1.49 Å", "H1, H3, H4, H5, H6, H7, H8, H9, H10, H11, H12, H13, H14, H15 and H16": "1 C at 1.08 to 1.09 Å", "H2": "1 O at 1.01 Å, facing 1 N at 1.66 Å (O–H···N 168°)", "O": "1 H at 1.01 Å and 1 C at 1.35 Å", "N": "2 C at 1.32 and 1.36 Å (120° apart)"}, "lowest_mixture_of_other_formulas": [{"formula": "C", "share_of_atoms": 0.454}, {"formula": "CH4", "space_group": "I-43m", "share_of_atoms": 0.362, "formation_energy_eV_per_atom": -0.258, "structure_is_from": "the Materials Project"}, {"formula": "NH3·H2O", "space_group": "Pbca", "share_of_atoms": 0.184, "formation_energy_eV_per_atom": -0.675}], "energy_above_that_mixture_meV_per_atom": 154}, "structure": {"cell": {"a": 14.45, "b": 10.435, "c": 9.559, "beta": 99.45}, "sites": [["C", "4c", 0.0099, 0, 0.2465], ["C", "4c", 0.0174, 0.4741, 0.3372], ["C", "4c", 0.0181, 0.8678, 0.2802], ["C", "4c", 0.0309, 0.384, 0.4453], ["C", "4c", 0.0559, 0.0401, 0.8643], ["C", "4c", 0.0763, 0.4757, 0.2322], ["C", "4c", 0.0888, 0.8229, 0.4017], ["C", "4c", 0.1006, 0.8182, 0.9065], ["C", "4c", 0.1044, 0.2931, 0.4498], ["C", "4c", 0.1145, 0.9492, 0.945], ["C", "4c", 0.1214, 0.1992, 0.5579], ["C", "4c", 0.1472, 0.3879, 0.2352], ["C", "4c", 0.1565, 0.724, 0.9856], ["C", "4c", 0.1636, 0.2941, 0.3434], ["C", "4c", 0.1839, 0.9819, 0.0612], ["C", "4c", 0.1912, 0.1097, 0.5596], ["C", "4c", 0.2242, 0.759, 0.0974], ["C", "4c", 0.2357, 0.2016, 0.3498], ["C", "4c", 0.2385, 0.8888, 0.1356], ["C", "4c", 0.2491, 0.1101, 0.4546], ["H", "4c", 0.0562, 0.0671, 0.31], ["H", "4c", 0.0433, 0.6364, 0.7254], ["H", "4c", 0.0635, 0.141, 0.892], ["H", "4c", 0.0638, 0.5478, 0.1496], ["H", "4c", 0.0729, 0.7269, 0.4355], ["H", "4c", 0.0774, 0.1989, 0.6392], ["H", "4c", 0.0931, 0.8887, 0.4912], ["H", "4c", 0.1586, 0.8211, 0.3712], ["H", "4c", 0.145, 0.6243, 0.9554], ["H", "4c", 0.1916, 0.3893, 0.1537], ["H", "4c", 0.1923, 0.0818, 0.0917], ["H", "4c", 0.2024, 0.0378, 0.6427], ["H", "4c", 0.1946, 0.541, 0.5417], ["H", "4c", 0.2081, 0.4149, 0.7752], ["H", "4c", 0.2184, 0.7048, 0.7294], ["H", "4c", 0.2337, 0.1859, 0.8416], ["O", "4c", 0.0537, 0.558, 0.6675], ["N", "4c", 0.0354, 0.7809, 0.7945]], "relaxed_in": "r²SCAN+rVV10", "before_relaxation": {"source": "a measured one from the Crystallography Open Database", "space_group": "C2", "cell": {"a": 14.84, "b": 10.538, "c": 9.73, "beta": 99.44}, "sites": [["C", "4c", 0.0085, 0, 0.2414], ["C", "4c", 0.0153, 0.4748, 0.3382], ["C", "4c", 0.0166, 0.8699, 0.2737], ["C", "4c", 0.0299, 0.3874, 0.4451], ["C", "4c", 0.0561, 0.0407, 0.8644], ["C", "4c", 0.0722, 0.4772, 0.235], ["C", "4c", 0.088, 0.8234, 0.3902], ["C", "4c", 0.1017, 0.8226, 0.9071], ["C", "4c", 0.1026, 0.2984, 0.4494], ["C", "4c", 0.1142, 0.952, 0.9437], ["C", "4c", 0.121, 0.2054, 0.5554], ["C", "4c", 0.1424, 0.3925, 0.239], ["C", "4c", 0.1567, 0.7307, 0.9846], ["C", "4c", 0.1598, 0.3006, 0.3449], ["C", "4c", 0.1825, 0.9847, 0.0571], ["C", "4c", 0.1896, 0.1186, 0.5569], ["C", "4c", 0.2224, 0.7661, 0.0932], ["C", "4c", 0.2315, 0.2105, 0.3523], ["C", "4c", 0.2355, 0.894, 0.1295], ["C", "4c", 0.2461, 0.1211, 0.4546], ["H", "4c", 0.0479, 0.0588, 0.2933], ["H", "4c", 0.0476, 0.6294, 0.7261], ["H", "4c", 0.0622, 0.1278, 0.8848], ["H", "4c", 0.0616, 0.5375, 0.1629], ["H", "4c", 0.0729, 0.738, 0.416], ["H", "4c", 0.0851, 0.2033, 0.6264], ["H", "4c", 0.0902, 0.8791, 0.47], ["H", "4c", 0.1471, 0.8229, 0.3599], ["H", "4c", 0.1484, 0.6444, 0.9617], ["H", "4c", 0.1798, 0.3958, 0.1698], ["H", "4c", 0.1914, 0.0704, 0.0828], ["H", "4c", 0.1989, 0.0566, 0.6272], ["H", "4c", 0.2064, 0.5617, 0.5434], ["H", "4c", 0.219, 0.4173, 0.7958], ["H", "4c", 0.23, 0.7126, 0.7153], ["H", "4c", 0.2408, 0.2039, 0.856], ["O", "4c", 0.0558, 0.5569, 0.6674], ["N", "4c", 0.037, 0.7834, 0.7978]]}}, "measured": ["Measured at 203 K: a = 14.840 Å, b = 10.538 Å, c = 9.730 Å and β = 99.44° (Caira et al., Organic & biomolecular chemistry, 2004; COD 7151602). The relaxed volume is 5.3% smaller. In the measured cell, the relaxed fractional coordinates put every atom but H within 0.12 Å of its measured place, and every H within 0.26 Å. A measured place of H is often rough, above all where it was found with X-rays, which hardly see H and put it too near the atom that it is bonded to."], "notes_on_the_results": {"notes": ["DFT reaches this structure both by itself and after a learned potential has taken the relaxation's first steps. No distortion of lower symmetry was looked for, except any that an order of spins or orbitals brings, so the crystal may be unstable against one.", "Its volume ends 5% smaller than in the measured structure from which it began. The calculation leaves out thermal and zero-point expansion.", "The strongest bonds, judged by their lengths, form separate C₂₀H₁₄O₂ and C₁₀H₉N groups, and the shortest contact between those is H–N at 1.66 Å. Between atoms other than H it is O–N at 2.66 Å.", "No moments survive from a start with parallel spins.", "The band gap is indirect, from the zone-boundary point k = (1, 0, −0.5) to Γ. The least direct gap lies at Γ. Here k is in the reciprocal axes of the conventional cell."]}, "run_times": {"relaxation_and_ground_state": ["The learned potential PET-MAD, first guess at the structure, which DFT may not use (76 atoms): 58 s on 4 vCPUs (AMD EPYC).", "r²SCAN+rVV10 single point, 2 runs (76 atoms, 18 k-points, spin-polarised): 20 to 28 s each on 16 vCPUs (AMD EPYC).", "r²SCAN+rVV10 relaxation, 3 runs (76 atoms): from 30 s (60 k-points, 2 steps) to 55 s (18 k-points, 14 steps) on 16 vCPUs (AMD EPYC), summing to 1.9 min.", "r²SCAN+rVV10 single point with band energies, 2 runs (76 atoms, 18 k-points): 18 s (bands at 20 k-points) and 42 s (bands at 54 k-points) on 16 vCPUs (AMD EPYC).", "Together these used 64 vCPU-minutes."]}}